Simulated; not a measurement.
{"formula": "BaPt4Sn4", "space_group": "P4_2/n", "property": "Bader charges", "method": {"name": "r²SCAN, with Bader's analysis of the density", "program": "our DFT code", "known_error": "In our tests on over 100 crystals, our DFT code's and VASP's mean charges of an element differed by 0.01 e in the median, and by about 0.3 e at most, in perchlorates, where our DFT code's match a calculation with all the electrons."}, "notes": ["A Bader charge is not an oxidation state: in a salt it's usually smaller, and in an alloy it also counts how the atoms share the space.", "Our own script averages the atoms' charges, and gives any maximum of the density on a bond between two like atoms of a non-metal or metalloid to those atoms.", "Electrons between the atoms, as in an electride, count as an atom's unless the density has a maximum there.", "The values leave out spin–orbit coupling."], "structure": {"origin_choice": 2, "cell": {"a": 9.1, "c": 5.291}, "sites": [["Ba", "2a", 0.25, 0.25, 0.25], ["Pt", "8g", 0.0792, 0.58, 0.6776], ["Sn", "8g", 0.1181, 0.6288, 0.1724]], "relaxed_in": "r²SCAN", "starting_structure": "a calculated one from the Alexandria database"}, "values": {"mean_charges_e": {"Ba": 1.43, "Pt": -1.13, "Sn": 0.77}, "mean_basin_volumes_Å3": {"Ba": 30.1, "Pt": 27.3, "Sn": 20.0}}, "ground_state": {"method": "r²SCAN", "program": "our DFT code", "energy_above_hull_meV_per_atom": 69, "magnetic_order": "none"}, "run_times": {"this_property": ["Our DFT code, r²SCAN single point with Bader charges (18 atoms, 192 k-points): 41 s on 16 vCPUs (Intel Xeon)."]}}